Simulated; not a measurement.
{"formula": "AgMg(CO3)2", "space_group": "P-1", "property": "refractive index and optical absorption", "method": {"name": "r²SCAN by independent particles, moved to HSE06's gap, without excitons, local fields, phonons or spin–orbit coupling", "program": "dft", "known_error": "We have no test on magnets, and in our tests on 54 other crystals with direct gaps over 1.2 eV, it missed the refractive index measured below the gap by 3% on average."}, "notes": ["The onsets share the error of HSE06's gap. We have no test on such magnets, and in our tests on 44 magnetic insulators of 3d metals HSE06 missed the measured gap by 0.7 eV on average.", "The remaining notes are on the crystal's structure and ground state.", "r²SCAN can choose the wrong magnetic order, or give one to a crystal that really has none."], "caution": "Some of these results are doubtful; see the notes after them.", "values": {"refractive_index_at_long_wavelengths": 1.99, "electronic_permittivity": 3.96, "refractive_index_at_589_nm": 2.44, "refractive_index_at_589_nm_by_polarisation": {"at 60° from b": 1.76, "at 30° from c": 2.51, "at 21° from a": 2.9}, "birefringence_at_long_wavelengths": 0.583, "birefringence_at_589_nm": 1.14, "abbe_number": null, "onset_of_direct_absorption_at_1_per_μm_eV": 2.11, "onset_above_band_gap_eV": 0.12, "onset_of_direct_absorption_at_10_per_μm_eV": 2.35, "direct_absorption_at_589_nm_per_μm": 0.71, "efficiency_of_an_ideal_solar_cell_0.5_μm_thick_by_direct_absorption_percent": 19.0}, "structure": {"cell": {"a": 4.727, "b": 4.796, "c": 5.708, "alpha": 88.63, "beta": 67.77, "gamma": 61.79}, "sites": [["Ag", "1a", 0, 0, 0], ["Mg", "1g", 0, 0.5, 0.5], ["C", "2i", 0.4693, 0.7799, 0.2659], ["O", "2i", 0.2317, 0.0572, 0.2528], ["O", "2i", 0.2439, 0.2466, 0.7366], ["O", "2i", 0.427, 0.5388, 0.2792]], "relaxed_in": "r²SCAN", "starting_structure": "a calculated one from the Alexandria database"}, "ground_state": {"method": "r²SCAN", "program": "dft", "energy_above_hull_meV_per_atom": 7, "magnetic_order": "antiferromagnetic"}, "notes_on_the_results": {"notes": ["Every transition is moved up by 1.30 eV, which makes the least direct gap 2.10 eV, as in HSE06. The band gap in HSE06 is 1.99 eV, and without phonons nothing is absorbed between the two.", "The transition across r²SCAN's least direct gap is forbidden or nearly so: its Kane energy 2|p|²/m is under 0.01 eV. No transition at that point up to 3.0 eV higher has a mean Kane energy of 1 eV.", "The polarisations' onsets lie close together: their spread, from where one reaches 1 per μm to where all do, is 0.08 eV.", "Up to 9 eV, the mean ε₂, smoothed, has peaks of 4.4 at 3.0 eV, 2.5 at 3.5 eV and 1.8 at 4.9 eV.", "Light of 589 nm lies above the direct gap, so the index there is the real part of a complex one, which we haven't tested and which can change fast with the wavelength. The mean index rises by 0.2929 from 656 to 486 nm, for an Abbe number of 4.9, which doesn't count, since the crystal absorbs at or near those wavelengths.", "Sunlight (AM1.5G) offers 14.8 mA/cm² above the band gap of 1.99 eV, of which a film 500 nm thick on a mirror, with no reflection at its front, absorbs 12.2 by direct transitions. With only the radiative loss of a perfect absorber with that gap, a film's efficiency would be 19.0%. That is as uncertain as the absorption near the edge.", "The shift exceeds the gap that it corrects, so the strength of the absorption near the edge is uncertain. Where that absorption is strong, the index is uncertain too, even at long wavelengths. In a magnet one shift for all transitions is crude, and those within an ion's own shell, which colour many such crystals, are missing. Local fields, which are strong in a molecule or a molecular ion, would lower the index most along its bonds, and can halve the birefringence, though they hardly changed a carbonate's.", "The remaining notes are on the crystal's structure and ground state.", "The crystal's relaxation began in space group R-3 with 10 atoms in the primitive cell, and didn't keep that symmetry.", "Without a U, the gap in r²SCAN of a compound with moments on an open d shell can be several times too narrow."]}, "run_times": {"this_property": ["HSE06 single point with band energies (20 atoms, 45 k-points, bands at 9 k-points, spin-polarised): 53 s on 16 vCPUs (AMD EPYC).", "r²SCAN single point with independent-particle optics, 2 runs (20 atoms, 192 k-points, spin-polarised): 51 s (1 k-point for the optics, 25 empty bands) and 25 min (50 empty bands) on 16 vCPUs (AMD EPYC).", "Together these used 7.1 vCPU-hours."]}}